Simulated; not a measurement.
{"material": "amorphous Si₆₈B₃₂ oxynitride with 50% N", "family": "silicate glasses and oxynitrides", "design": {"base": "Si", "second": "B", "second_percent": 32, "third": null, "third_percent": 0, "fourth": null, "fourth_percent": 0, "nitrogen": 50}, "nominal_atomic_percent": {"B": 12.94, "N": 29.77, "O": 29.77, "Si": 27.51}, "method": "One cell of this glass, which learned potentials quenched from the melt and DFT then relaxed. One cell's values scatter about the glass's. Springs kept the hot anions from pairing. So fast a quench leaves more disorder than a real glass has, and the composition may really crystallise or unmix. VASP then calculated the cells in r²SCAN+rVV10 at one k-point, without spin. A learned potential proposes how the ions follow a strain or a field, and directions in which it slides are pinned. That can leave one cell's modulus a fifth too high. The moduli are Voigt's averages, an upper bound. Neighbours are counted within 1.32 times the cation's usual distance to its three nearest anions, and their means are over the cations. The mean bond length averages each kind of bond's median. The formation energy is from the elements' crystals and molecules, with no correction. The electrons' responses are plain r²SCAN's. The spectrum is of independent electrons on a finer mesh, with the empty bands raised by HSE06's shift. Tauc's line is fitted where α is 30,000 to 200,000 per cm, and no gap is given where it ends well below the cells' lowest transitions. The index is at 633 nm, from ε∞ in a finite field, with that spectrum's dispersion.", "check_against_measurements": {"summary": "Against measurements on dense films and bulk glasses of oxides and oxynitrides, this method's mean error, and its root-mean-square error in a change, were: density 1% low and 5% (45 cases); Young's modulus 18% low and 21% (29 cases); index 1% high and 3% (34 cases); dielectric constant κ 3% low and 37% (76 cases); Tauc gap 13% low and 23% (31 cases, and 1 with no value). Over amorphous materials of all sorts, they were 1% high and 2% for 50 bond lengths, and 1% high and 13% for 53 coordination numbers. No formation energy or thermal conductivity was compared.", "properties": {"density": {"bar": "met", "least_change_taken_as_resolved": "12%"}, "Young's modulus": {"bar": "missed, with an error in a change of 21% (23% among films), against a bar of 11% and 64% for predicting no change", "least_change_taken_as_resolved": "26%"}, "refractive index": {"bar": "missed, with an error in a change of 4.1% among films, against a bar of 3.5% and 19% for predicting no change", "least_change_taken_as_resolved": "7%"}, "dielectric constant κ": {"bar": "missed, with an error in a change of 37% (45% among films), against a bar of 15% and 90% for predicting no change", "least_change_taken_as_resolved": "57%"}, "Tauc gap": {"bar": "missed, with an error in a change of 23%, against a bar of 9% and 39% for predicting no change", "least_change_taken_as_resolved": "26%"}, "mean bond length": {"bar": "missed, with an error in a change of 2.7% among films, against a bar of 2% and 22% for predicting no change", "least_change_taken_as_resolved": "4%"}, "mean coordination number": {"bar": "missed, with an error in a change of 13% (15% among films), against a bar of 10% and 69% for predicting no change", "least_change_taken_as_resolved": "17%"}}}, "caution": "Some of these results are doubtful; see the notes after them.", "atoms_in_the_cell": {"B": 13, "N": 29, "O": 30, "Si": 27}, "density_g_per_cm3": 2.566, "youngs_modulus_gpa": 123.448, "mean_coordination": 3.675, "mean_bond_length_angstrom": 1.624, "formation_energy_ev_per_atom": -1.82, "static_dielectric_constant": 5.697, "refractive_index": 1.749, "tauc_gap_ev": 4.434, "bulk_modulus_gpa": 94.15, "shear_modulus_gpa": 48.167, "electronic_dielectric_constant": 2.994, "hse06_gap_between_levels_at_gamma_ev": 4.005, "failures": [], "structure_from_the_learned_potential": {"cubic_cell_side_angstrom": 10.508, "positions_angstrom": {"B": [[4.105, 6.19, 5.441], [2.159, 4.786, 5.189], [8.564, 7.414, 9.21], [0.793, 6.268, 6.508], [7.673, 9.041, 4.463], [1.629, 6.51, 8.835], [7.6, 0.656, 7.744], [3.398, 8.674, 2.243], [8.929, 7.876, 2.051], [7.576, 9.887, 2.203], [3.989, 6.274, 8.844], [6.693, 3.622, 3.621], [1.375, 8.57, 7.074]], "N": [[5.695, 9.238, 10.482], [5.948, 6.202, 0.784], [2.391, 9.484, 1.606], [9.336, 4.518, 4.481], [9.083, 6.968, 3.198], [5.243, 5.613, 8.508], [0.922, 2.742, 2.423], [8.75, 8.726, 5.348], [4.517, 4.877, 5.849], [4.607, 9.847, 4.727], [4.62, 1.955, 5.171], [2.654, 3.767, 4.311], [5.79, 3.032, 7.511], [0.954, 6.779, 10.13], [2.61, 8.996, 6.765], [5.374, 1.641, 10.236], [1.174, 4.828, 6.187], [4.768, 0.968, 2.111], [7.63, 10.257, 3.617], [1.127, 7.099, 7.599], [5.322, 3.65, 3.362], [7.248, 2.708, 4.857], [7.638, 8.474, 1.707], [2.574, 1.684, 0.387], [7.285, 4.611, 2.751], [4.623, 7.472, 5.44], [4.862, 8.443, 2.342], [7.787, 6.418, 9.207], [10.196, 8.312, 1.422]], "O": [[9.785, 5.132, 1.53], [6.812, 3.946, 9.845], [2.625, 1.088, 3.763], [0.039, 0.206, 2.362], [3.449, 10.107, 9.518], [7.093, 5.049, 6.355], [9.416, 8.386, 9.275], [9.265, 3.49, 6.706], [6.75, 0.705, 6.629], [6.757, 8.088, 4.236], [8.836, 2.034, 2.929], [7.363, 0.377, 1.294], [9.229, 0.802, 5.436], [1.326, 4.215, 0.125], [10.292, 1.994, 0.423], [0.961, 9.759, 10.02], [4.0, 7.545, 9.35], [1.645, 5.785, 2.213], [2.763, 7.887, 3.195], [0.509, 8.77, 3.886], [0.633, 2.419, 5.067], [0.11, 6.782, 5.463], [8.578, 10.257, 7.701], [2.728, 6.063, 4.801], [7.514, 1.494, 8.799], [4.489, 3.811, 1.036], [4.319, 5.83, 2.767], [5.108, 9.236, 7.602], [0.277, 9.391, 6.875], [2.755, 5.692, 8.748]], "Si": [[4.609, 9.039, 9.148], [5.826, 0.325, 0.747], [4.241, 0.779, 3.864], [8.147, 4.064, 5.648], [2.347, 10.438, 0.117], [5.649, 4.712, 7.131], [6.48, 5.565, 9.765], [0.772, 9.279, 2.379], [4.296, 3.575, 4.666], [6.058, 7.939, 1.14], [4.117, 8.984, 6.258], [9.873, 7.77, 4.488], [2.848, 6.295, 3.099], [10.123, 1.707, 2.028], [1.26, 2.721, 0.719], [5.18, 8.388, 4.057], [8.89, 5.264, 2.95], [0.181, 8.342, 10.302], [5.475, 4.862, 2.021], [0.732, 5.541, 0.868], [6.328, 2.56, 9.136], [9.405, 9.931, 6.35], [10.46, 3.773, 5.618], [1.718, 2.418, 3.857], [8.266, 1.25, 4.225], [5.993, 2.026, 6.131], [4.225, 2.192, 0.903]]}}, "structure_relaxed_by_dft": {"cubic_cell_side_angstrom": 10.492, "positions_angstrom": {"B": [[4.069, 6.183, 5.448], [2.139, 4.772, 5.195], [8.563, 7.387, 9.172], [0.776, 6.243, 6.507], [7.651, 9.014, 4.457], [1.634, 6.495, 8.822], [7.614, 0.658, 7.739], [3.394, 8.678, 2.232], [8.925, 7.849, 2.045], [7.58, 9.874, 2.192], [3.996, 6.266, 8.843], [6.676, 3.6, 3.603], [1.385, 8.549, 7.078]], "N": [[5.701, 9.232, 10.459], [5.958, 6.195, 0.788], [2.387, 9.497, 1.607], [9.322, 4.491, 4.469], [9.068, 6.951, 3.198], [5.254, 5.619, 8.501], [0.909, 2.736, 2.41], [8.72, 8.705, 5.352], [4.477, 4.874, 5.859], [4.591, 9.828, 4.724], [4.613, 1.95, 5.167], [2.632, 3.762, 4.308], [5.795, 3.036, 7.497], [0.965, 6.776, 10.117], [2.645, 8.951, 6.856], [5.368, 1.655, 10.217], [1.165, 4.801, 6.202], [4.758, 0.979, 2.1], [7.61, 10.232, 3.61], [1.111, 7.076, 7.591], [5.303, 3.667, 3.371], [7.226, 2.694, 4.837], [7.646, 8.464, 1.7], [2.569, 1.699, 0.372], [7.274, 4.595, 2.74], [4.595, 7.46, 5.434], [4.854, 8.449, 2.336], [7.82, 6.36, 9.156], [10.189, 8.295, 1.422]], "O": [[9.754, 5.149, 1.503], [6.808, 3.941, 9.838], [2.624, 1.093, 3.746], [0.021, 0.198, 2.361], [3.457, 10.106, 9.512], [7.069, 5.051, 6.315], [9.394, 8.376, 9.271], [9.226, 3.467, 6.695], [6.757, 0.706, 6.622], [6.738, 8.055, 4.226], [8.807, 2.026, 2.908], [7.347, 0.386, 1.291], [9.226, 0.795, 5.409], [1.321, 4.215, 0.112], [10.265, 1.993, 0.406], [0.965, 9.752, 9.995], [3.999, 7.534, 9.368], [1.64, 5.748, 2.219], [2.743, 7.88, 3.171], [0.495, 8.762, 3.897], [0.624, 2.395, 5.063], [0.091, 6.75, 5.459], [8.6, 10.252, 7.689], [2.699, 6.053, 4.797], [7.515, 1.497, 8.793], [4.477, 3.819, 1.041], [4.312, 5.849, 2.767], [5.135, 9.226, 7.603], [0.304, 9.376, 6.826], [2.767, 5.684, 8.725]], "Si": [[4.605, 9.026, 9.14], [5.815, 0.334, 0.736], [4.24, 0.777, 3.853], [8.125, 4.054, 5.624], [2.343, 10.44, 0.115], [5.642, 4.718, 7.119], [6.497, 5.564, 9.754], [0.774, 9.258, 2.384], [4.268, 3.569, 4.669], [6.06, 7.939, 1.14], [4.124, 8.968, 6.27], [9.844, 7.749, 4.494], [2.833, 6.289, 3.101], [10.097, 1.698, 2.012], [1.249, 2.724, 0.705], [5.165, 8.364, 4.051], [8.879, 5.255, 2.942], [0.185, 8.34, 10.29], [5.462, 4.872, 2.02], [0.732, 5.542, 0.862], [6.327, 2.562, 9.121], [9.405, 9.912, 6.326], [10.439, 3.752, 5.618], [1.702, 2.41, 3.847], [8.246, 1.24, 4.209], [5.986, 2.02, 6.122], [4.213, 2.201, 0.891]]}}, "notes_on_the_results": {"known_limit": "Over the 6 cells of amorphous Si₆₈B₃₂ oxynitride with 50% N, 14 of the 78 B atoms have only two neighbours. The learned potential's fast quench often leaves such atoms, so boron's coordination here, and the properties that depend on it, needn't be a real glass's. "}, "run_times": ["melt and quench on the learned potential PET-MAD-S 1.6, 6 runs (99 to 104 atoms): 7,126 to 8,807 s each on 4 vCPUs (AMD EPYC).", "r²SCAN+rVV10 relaxation in VASP, 6 runs (99 to 104 atoms): 191 to 1,734 s each on 16 vCPUs (AMD EPYC, Intel Xeon).", "r²SCAN response to a field in VASP, 3 runs (99 to 101 atoms): 464 to 1,180 s each on 16 vCPUs (AMD EPYC, Intel Xeon).", "r²SCAN response to a field in VASP (again, by damped steps, as the Born charges had missed their sum rule) (99 atoms): 1,432 s on 16 vCPUs (AMD EPYC).", "r²SCAN+rVV10 force constants in VASP, 3 runs (99 to 101 atoms): 329 to 557 s each on 16 vCPUs (AMD EPYC, Intel Xeon).", "r²SCAN+rVV10 elastic constants in VASP, 6 runs (99 to 104 atoms): 502 to 5,782 s each on 16 vCPUs (Intel Xeon).", "HSE06 levels in VASP, 4 runs (99 to 104 atoms): 74 to 1,548 s each on 16 vCPUs (AMD EPYC, Intel Xeon).", "r²SCAN optical spectrum in VASP, 4 runs (99 to 104 atoms): 356 to 651 s each on 16 vCPUs (AMD EPYC, Intel Xeon).", "r²SCAN response to a field in VASP, with no result: 140 s on 16 vCPUs (AMD EPYC)."]}